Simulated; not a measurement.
{"formula": "BaCa2Te3", "space_group": "P-3m1", "property": "Seebeck coefficient against doping and temperature", "of": {"carriers": "holes"}, "method": {"name": "Boltzmann equation at a constant relaxation time, on HSE06's bands with spin–orbit coupling, as our own script fitted them to its levels and r²SCAN's", "program": "The DFT code and BoltzTraP2 26.3.1", "known_error": "In our only tests with gaps over 1 eV in r²SCAN, on three oxides and TiCoSb, whose gaps reach 2.2 eV, it fell short of all 14 measured coefficients, typically by a third. Our checks add no k-points between the lines that a note describes, so a value can occasionally be off by several times what they show, above all where many bands cross near an edge, as in a supercell."}, "notes": ["Each mass is that of one parabolic band with as many holes and the same conductivity or Seebeck coefficient.", "The values without an axis are for grains of all orientations side by side.", "While one sign of carrier conducts, the coefficient depends on how the relaxation time changes with energy, and not on its length. The second set of values has scattering in proportion to the density of states, which in doped crystals missed measurements by more, nearly always falling short, and sometimes had the wrong sign.", "The highest power factor is sought among the dopings of 10¹⁷ to 10²¹ per cm³ that give the coefficient the carriers' own sign, and leave the Fermi level within 0.5 eV of the gap.", "Doping only moves the Fermi level in the static crystal's bands, which is crude at 10²¹ per cm³. Phonon drag and polarons are left out, and whether the crystal can be so doped or so heated isn't calculated.", "The remaining notes are on the crystal's structure and ground state.", "The gap in r²SCAN+rVV10 is typically 20 to 30% too narrow, by our tests.", "With spin–orbit coupling a gap in r²SCAN+rVV10 is usually too narrow, so it needn't be nearer the real one than the gap without."], "values": {"net_doping_per_cm3": [1e+18, 1e+19, 1e+20, 1e+21], "seebeck_coefficient_microvolt_per_K": {"300 K": [416, 234, 96, 19], "600 K": [534, 340, 164, 42], "900 K": [596, 399, 212, 65]}, "seebeck_coefficient_with_scattering_by_density_of_states_microvolt_per_K": {"300 K": [325, 149, 53, -4], "600 K": [447, 256, 103, 0], "900 K": [515, 320, 144, 10]}, "seebeck_coefficient_by_axis_microvolt_per_K": {"a": {"300 K": [430, 246, 98, 24], "600 K": [542, 347, 167, 48], "900 K": [601, 404, 216, 73]}, "c": {"300 K": [396, 215, 91, 9], "600 K": [521, 327, 159, 26], "900 K": [585, 389, 204, 46]}}, "conductivity_over_relaxation_time_1e18_per_ohm_m_s": {"300 K": [0.058, 0.56, 5.1, 36], "600 K": [0.052, 0.51, 4.9, 34], "900 K": [0.047, 0.47, 4.5, 32]}, "conductivity_over_relaxation_time_by_axis_1e18_per_ohm_m_s": {"a": {"300 K": [0.051, 0.5, 5.1, 37], "600 K": [0.049, 0.49, 4.8, 36], "900 K": [0.046, 0.46, 4.5, 34]}, "c": {"300 K": [0.073, 0.68, 5.2, 35], "600 K": [0.057, 0.56, 5.0, 32], "900 K": [0.049, 0.49, 4.5, 29]}}, "undoped_seebeck_coefficient_microvolt_per_K": {"900 K": -267}, "undoped_seebeck_coefficient_with_scattering_by_density_of_states_microvolt_per_K": {"900 K": -9}, "undoped_seebeck_coefficient_by_axis_microvolt_per_K": {"a": {"900 K": -290}, "c": {"900 K": -221}}, "undoped_conductivity_over_relaxation_time_1e18_per_ohm_m_s": {"900 K": 7.5e-05}, "undoped_conductivity_over_relaxation_time_by_axis_1e18_per_ohm_m_s": {"a": {"900 K": 7.6e-05}, "c": {"900 K": 7.5e-05}}, "undoped_carriers_of_each_sign_per_cm3": {"900 K": 640000000000000.0}, "fermi_level_below_the_valence_band_top_eV": {"300 K": [-0.05, 0.02, 0.12, 0.43], "600 K": [-0.18, -0.05, 0.1, 0.41], "900 K": [-0.33, -0.14, 0.06, 0.4]}, "conductivity_mass_in_electron_masses": {"300 K": [0.48, 0.5, 0.55, 0.78], "600 K": [0.54, 0.55, 0.58, 0.82], "900 K": [0.6, 0.6, 0.63, 0.88]}, "seebeck_mass_in_electron_masses": {"300 K": [0.55, 0.59, 0.73, 0.63], "600 K": [0.69, 0.7, 0.75, 0.7], "900 K": [0.74, 0.74, 0.76, 0.74]}, "highest_power_factor_over_relaxation_time_1e10_W_per_m_K2_s": {"300 K": 4.7, "600 K": 14, "900 K": 23}, "doping_at_that_power_factor_per_cm3": {"300 K": 8e+19, "600 K": 2e+20, "900 K": 2e+20}, "seebeck_coefficient_at_that_power_factor_microvolt_per_K": {"300 K": 109, "600 K": 132, "900 K": 151}, "gap_of_these_bands_eV": 1.84}, "structure": {"cell": {"a": 4.638, "c": 11.419}, "sites": [["Ba", "1a", 0, 0, 0], ["Ca", "2d", "1/3", "2/3", 0.3439], ["Te", "1b", 0, 0, 0.5], ["Te", "2d", "1/3", "2/3", 0.8104]], "relaxed_in": "r²SCAN+rVV10", "starting_structure": "a calculated one from the Alexandria database"}, "ground_state": {"method": "r²SCAN+rVV10", "program": "dft", "energy_above_hull_meV_per_atom": 25, "magnetic_order": "none"}, "notes_on_the_results": {"notes": ["The bands are r²SCAN's, corrected by a fit to HSE06's own levels at 37 k-points. Near the edges the fit misses a point that is left out of it by about 1 meV, on average.", "The bands have a gap of 1.84 eV, against a gap of 1.53 eV in r²SCAN with spin–orbit coupling.", "Within 0.3 eV of their top, the valence bands have maxima at Γ (one valley) and at Γ (one valley, 0.06 eV lower).", "The sums count the calculated bands' states within 1.2 eV of the band edges, with BoltzTraP2's limit on the Fermi function's argument (fd._FD_XMAX) set to 60. For the second set, our script finds the mean squared velocity at each energy in bins of 0.005 meV, on up to eight randomly shifted k-meshes.", "BoltzTraP2 interpolated the bands from 500 k-points that symmetry leaves distinct, and misses further points near the edges by about 1 meV. The crystal's lattice planes lie up to 11.4 Å apart, so each k-point near a band edge was put on a line of 12 across the zone, at right angles to those planes. As a check, the sums were repeated with lines of half as many, and with a Fourier series that is smoother from one line to the next, each time with other random shifts. That changes the given tables of Seebeck coefficients and conductivities by 5% or less, with a coefficient's size taken as at least 86 μV/K and at most 500.", "The undoped values hang on the gap, and the coefficient above all on the assumption that electrons and holes have the same relaxation time. At 900 K they hold only for a perfect crystal, since a real one's defects can outnumber so few carriers. At 300 and 600 K so few carriers cross the gap that they aren't given."]}, "run_times": {"this_property": ["r²SCAN single point, 2 runs (6 atoms): 5 s (50 k-points) and 10 s (243 k-points) on 4 vCPUs (AMD EPYC).", "r²SCAN single point with band energies, 2 runs (6 atoms, 50 k-points): 7 s (bands at 20 k-points) and 12 s (bands at 52 k-points) on 4 vCPUs (AMD EPYC).", "r²SCAN+SOC single point with band energies, 3 runs (6 atoms, 50 k-points): from 16 s (bands at 31 k-points) to 37 s (bands at 113 k-points) on 16 vCPUs (Intel Xeon), summing to 79 s.", "r²SCAN+SOC single point with band energies, 2 runs (6 atoms, 50 k-points): 22 s (bands at 7 k-points) and 25 s (bands at 6 k-points) on 4 vCPUs (Intel Xeon).", "Gaussian-process model of a hybrid's correction to the bands, 3 runs: 1 s each on 4 vCPUs (AMD EPYC), summing to 3 s.", "HSE06+SOC single point with band energies, 2 runs (6 atoms, 36 k-points, light settings): 2.5 min (bands at 12 k-points) and 2.9 min (bands at 18 k-points) on 16 vCPUs (Intel Xeon).", "r²SCAN+SOC single point with band energies, 2 runs (6 atoms, 50 k-points, bands at 150 k-points): 48 to 54 s each on 16 vCPUs (Intel Xeon).", "BoltzTraP2, band interpolation and Boltzmann transport, 3 runs (6 atoms, 7 bands): from 11 s to 11 s (both of those: 500 irreducible k-points) on 4 vCPUs (Intel Xeon), summing to 33 s.", "BoltzTraP2, band interpolation and search for valleys (6 atoms, 7 bands, 206 irreducible k-points): 4 s on 4 vCPUs (Intel Xeon).", "Together these used 2.4 vCPU-hours."]}}